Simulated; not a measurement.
{"formula": "Mn3Ir", "space_group": "Pmmn", "property": "magnetic ordering temperature, exchange couplings and magnons", "method": {"name": "r²SCAN linear response, with a classical Monte Carlo", "program": "The DFT code and UppASD 6.0.2"}, "notes": ["The spins are turned slightly, with all the electrons free to relax, and the energy is mapped on E = −Σ J e·e over pairs of unit vectors, so a positive J favours parallel spins.", "The model leaves out anisotropy, which can hold a collinear order against a small gain.", "The Curie–Weiss temperature is much rougher than an ordering temperature, and can have the wrong sign where couplings compete.", "A coupling's neighbours are the number of such pairs that an atom of its first site has, on average.", "An element's sites are numbered as they come in the structure.", "The values leave out spin–orbit coupling.", "The remaining notes are on the crystal's structure and ground state.", "r²SCAN can give a metal moments that are too large, or that the real one lacks, and can choose the wrong order.", "r²SCAN's large moments on Mn made several metals' volumes over 5% too large in our tests."], "caution": "Some of these results are doubtful; see the notes after them.", "structure": {"origin_choice": 2, "cell": {"a": 4.406, "b": 5.495, "c": 4.686}, "sites": [["Mn", "2a", 0.25, 0.25, 0.1562], ["Mn", "4e", 0.25, 0.5022, 0.6808], ["Ir", "2b", 0.25, 0.75, 0.1906]], "relaxed_in": "r²SCAN", "starting_structure": "a calculated one from the Alexandria database"}, "values": {"curie_temperature_K": null, "mean_field_temperature_K": null, "curie_weiss_temperature_K": -2200, "model_keeps_the_order": false, "magnon_bandwidth_meV": null, "mean_spins_with_what_they_induce_μB": {"Mn1": 3.98, "Mn2": 3.95}, "chief_couplings": [{"pair": "Mn1–Mn2", "distance_Å": 2.62, "neighbours": 2, "spins": "opposed", "J_meV": -37.3}, {"pair": "Mn1–Mn2", "distance_Å": 2.7, "neighbours": 4, "spins": "opposed", "J_meV": -36.5}, {"pair": "Mn1–Mn2", "distance_Å": 2.82, "neighbours": 2, "spins": "opposed", "J_meV": -29.1}, {"pair": "Mn1–Mn2", "distance_Å": 4.75, "neighbours": 4, "spins": "opposed", "J_meV": -26.9}, {"pair": "Mn1–Mn2", "distance_Å": 4.79, "neighbours": 2, "spins": "opposed", "J_meV": -28.7}, {"pair": "Mn2–Mn2", "distance_Å": 2.72, "neighbours": 1, "spins": "parallel", "J_meV": -42.8}, {"pair": "Mn2–Mn2", "distance_Å": 2.78, "neighbours": 1, "spins": "parallel", "J_meV": -51.5}, {"pair": "Mn2–Mn2", "distance_Å": 2.78, "neighbours": 2, "spins": "parallel", "J_meV": 6.4}, {"pair": "Mn2–Mn2", "distance_Å": 3.71, "neighbours": 2, "spins": "parallel", "J_meV": 25.9}]}, "ground_state": {"method": "r²SCAN", "program": "dft", "energy_above_hull_meV_per_atom": 21, "magnetic_order": "ferrimagnetic"}, "notes_on_the_results": {"notes": ["In this calculation it is a metal. The moment on Ir (0.22 μB) counts as induced, and not as a spin. Induced moments are by Hirshfeld's partitioning.", "All of one atom's couplings add up to: Mn1 +529, Mn2 +34.2 meV. In such a sum each counts as positive where it favours this order. The model fades them out between 12 and 24 Å, and each sum is of the faded ones, though the chief couplings are given whole. Couplings that aren't listed change these sums markedly. In the model, parallel spins lie 384 meV per spin above this order, with the structure held.", "Cooled in UppASD, the model ends in a spiral or canted state, 28 meV per spin below this order. That gain is 22.2% of the cooled state's energy. In that state the Mn2–Mn2 pairs at 4.62 Å that are parallel in this order have a mean cosine of −0.32, and the Mn2–Mn2 pairs at 5.21 Å that are parallel in this order have a mean cosine of −0.32.", "In a classical Monte Carlo (UppASD) the cooled state orders at 688 K, against 1040 K in mean field. Since that state isn't the collinear order that was calculated, neither of its temperatures is given as a value. Couplings from small turns may not hold so far from the calculated order, so they suggest only that turning some spins would lower it. In a ferrimagnet the Curie–Weiss temperature describes only the susceptibility far above the transition, and says little about the transition itself.", "The response is on a k-mesh of 864 points, with a smearing of 0.1 eV.", "A metal's distant couplings converge slowly. In our test on 142 metals of up to 16 atoms, by the force theorem, a k-mesh 1.5 times as fine, with the couplings faded out by 36 Å, changed the mean-field temperature by a median 1%. It changed those stiffnesses and magnon speeds that we would give as values by a median 3%, and one in ten by over 14%, and it reversed the order's stability against small turns in 9 of the metals.", "The remaining notes are on the crystal's structure and ground state.", "The crystal lies 21 meV per atom above another structure of this formula, one built by analogy with a form of Re₃Ir, in space group Pm-3m.", "A non-collinear magnetic order, of which none was calculated, is likely to be lower."]}, "run_times": {"this_property": ["r²SCAN single point (8 atoms, 120 k-points, spin-polarised, light settings): 7 s on 4 vCPUs (AMD EPYC).", "r²SCAN single point with exchange couplings (8 atoms, 864 k-points, spin-polarised): 17 min on 8 vCPUs (Intel Xeon).", "UppASD, classical Heisenberg Monte Carlo temperature scan with the model's ground state (6 spins and 9,188 couplings per cell, supercells of some thousands of spins): 15 min on 4 vCPUs (Intel Xeon).", "Together these used 3.3 vCPU-hours."]}}